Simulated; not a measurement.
{"formula": "Ba2SrTc2N6", "space_group": "C2/m", "property": "electric field gradients and quadrupole couplings", "method": {"name": "r²SCAN", "program": "dft", "known_error": "In our tests on 74 crystals, 83 quadrupole couplings of various elements lay typically 10% from the measured ones, and within 25% four times in five, though small ones can be far off."}, "notes": ["The gradients are for atoms at rest. Vzz is the tensor's principal value of largest size. A coupling is the size of eQVzz/h, for the isotope's tabulated quadrupole moment Q (Stone, IAEA, INDC(NDS)-0833, 2021). A site's number counts its element's sites in the structure's order.", "The remaining notes are on the crystal's structure and ground state.", "The gap in r²SCAN is typically 20 to 30% too narrow, by our tests."], "structure": {"cell": {"a": 10.874, "b": 6.229, "c": 7.314, "beta": 121.73}, "sites": [["Ba", "4i", 0.2104, 0, 0.6908], ["Sr", "2a", 0, 0, 0], ["Tc", "4i", 0.4696, 0, 0.3001], ["N", "4i", 0.2805, 0, 0.1335], ["N", "8j", 0.0599, 0.2657, 0.3004]], "relaxed_in": "r²SCAN", "starting_structure": "a calculated one from the Alexandria database"}, "values": {"sites": {"Ba": {"Vzz_1e21_V_per_m2": 6.91, "asymmetry": 0.33, "isotope": "137Ba", "quadrupole_coupling_size_MHz": 39.4, "highest_NQR_line_MHz": 20.1}, "Sr": {"Vzz_1e21_V_per_m2": -6.83, "asymmetry": 0.06, "isotope": "87Sr", "quadrupole_coupling_size_MHz": 50.4, "highest_NQR_line_MHz": 8.39}, "Tc": {"Vzz_1e21_V_per_m2": 17.5, "asymmetry": 0.4, "isotope": "99Tc", "quadrupole_coupling_size_MHz": 54.5, "highest_NQR_line_MHz": 8.97}, "N1": {"Vzz_1e21_V_per_m2": 6.64, "asymmetry": 0.06, "Vzz_axis": "at 78° to its shortest bond (to Tc)", "isotope": "14N", "quadrupole_coupling_size_MHz": 3.28, "highest_NQR_line_MHz": 2.51}, "N2": {"Vzz_1e21_V_per_m2": 6.84, "asymmetry": 0.26, "Vzz_axis": "at 79° to its shortest bond (to Tc)", "isotope": "14N", "quadrupole_coupling_size_MHz": 3.38, "highest_NQR_line_MHz": 2.75}}}, "ground_state": {"method": "r²SCAN", "program": "dft", "energy_above_hull_meV_per_atom": 8, "magnetic_order": "none"}, "notes_on_the_results": {"notes": ["By Löwdin's projections, N1's p orbital along the axis of Vzz holds 1.17 electrons, and the two across it 1.42 each on average; N2's p orbital along the axis of Vzz holds 1.18 electrons, and the two across it 1.42 each on average. These counts move charge from anions to cations, so they compare only between sites with like neighbours, and to about 0.03 electron. In our tests such counts followed large changes of a gradient, but not always those of about 10%."]}, "run_times": {"this_property": ["r²SCAN single point with electric field gradients (11 atoms, 180 k-points): 25 s on 4 vCPUs (Intel Xeon).", "r²SCAN single point (11 atoms, 180 k-points): 45 s on 4 vCPUs (Intel Xeon).", "Together these used 4.7 vCPU-minutes."]}}